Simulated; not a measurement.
{"formula": "BaLa2MnS5", "space_group": "I4/mcm", "property": "effective masses", "method": {"name": "r²SCAN without spin–orbit coupling or phonons, as the bare bands' conductivity masses, averaged over each edge's carriers at 300 K", "program": "The DFT code and BoltzTraP2 26.3.1", "known_error": "We have no test on magnets, whose masses depend strongly on the functional."}, "notes": ["A carrier's mass is the harmonic mean over directions.", "The distance to the next band is the least at one k-point, among the states within 0.1 eV of the edge.", "Spin–orbit coupling splits a degenerate valence top, and can make the holes' density-of-states mass lighter.", "The moments are held in their order, which a real crystal may have lost at 300 K. Another order, even of nearly the same energy, can halve or double a heavy mass.", "Coordinates of k are in the reciprocal axes of the conventional cell.", "The remaining notes are on the crystal's structure and ground state.", "r²SCAN can choose the wrong magnetic order, or give one to a crystal that really has none."], "caution": "The crystal's structure or ground state is in some doubt; see the notes after the results.", "values": {"electron_mass_mₑ": 0.61, "electron_masses_by_direction_mₑ": {"in the ab plane": 0.5, "along c": 1.1}, "electron_density_of_states_mass_mₑ": 0.62, "effective_density_of_conduction_states_at_300_K_per_cm3": 1.2e+19, "conduction_bottom_at": "zone-boundary point k = (0, 0, 1)", "distance_to_the_next_conduction_band_of_its_spin_eV": 0.33, "hole_mass_mₑ": 2.6, "hole_masses_by_direction_mₑ": {"in the ab plane": 3.5, "along c": 1.7}, "hole_density_of_states_mass_mₑ": 6.6, "effective_density_of_valence_states_at_300_K_per_cm3": 4.3e+20, "valence_top_at": "Γ", "distance_to_the_next_valence_band_of_its_spin_eV": 0.0}, "structure": {"cell": {"a": 8.023, "c": 13.817}, "sites": [["Ba", "4a", 0, 0, 0.25], ["La", "8h", 0.1627, 0.6627, 0], ["Mn", "4b", 0, 0.5, 0.25], ["S", "4c", 0, 0, 0], ["S", "16l", 0.1514, 0.6514, 0.3646]], "relaxed_in": "r²SCAN", "starting_structure": "a measured one from the Crystallography Open Database"}, "ground_state": {"method": "r²SCAN", "program": "dft", "energy_above_hull_meV_per_atom": 0, "magnetic_order": "antiferromagnetic"}, "notes_on_the_results": {"notes": ["Two bands of one spin meet at the valence top.", "The remaining notes are on the crystal's structure and ground state.", "Without a U, the gap in r²SCAN of a compound with moments on an open d shell can be several times too narrow."]}, "run_times": {"this_property": ["r²SCAN single point with band energies, 7 runs (18 atoms, 5×5×5 k-mesh, spin-polarised): from 31 s (bands at 1 k-point) to 2.5 min (bands at 320 k-points) on 16 vCPUs (AMD EPYC), summing to 9.3 min.", "BoltzTraP2, band interpolation and Boltzmann transport (18 atoms, 10 bands, 387 irreducible k-points): 9 s on 4 vCPUs (AMD EPYC).", "Together these used 2.5 vCPU-hours."]}}